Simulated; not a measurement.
{"formula": "PbMnF4", "space_group": "C2/c", "property": "relaxed structure and formation energy", "method": {"name": "r²SCAN+U (U = 1.7 eV on Mn)", "program": "dft", "known_error": "On oxides and halides with a U in our tests, it missed measured formation enthalpies by 0.03 eV per atom and volumes by 1% on average. Its competing phases and elements may have used any of our builds. Put on one zero, their energies agreed within 0.13 meV per atom in nine of ten, but about one magnetic run in fifty ended in another state."}, "notes": ["A learned potential took the relaxation's first steps, and DFT finished it. No distortion of lower symmetry was looked for, except any that an order of spins or orbitals brings, so the crystal may be unstable against one.", "The values with spin–orbit coupling rest on a further run, with no atom moved and the spins started along c. All the others leave it out. In our tests on four compounds of Pb, formation energies lay 0.12 eV per atom below measured enthalpies on average without the coupling, and 0.03 below with it.", "The hull is built from a list of measured and predicted phases of these elements, in the same method. Most of those were relaxed by a learned potential and then loosely by DFT, which in a few left the potential's cell as it was.", "The energies of the metals with a U, and of O₂, F₂ and Cl₂, each have a shift that is fitted to measured formation enthalpies.", "In our tests on fluorides of Cr and Co, the method favoured the metal's higher valence by about 0.2 eV per metal atom, which bears on the energy above the hull.", "A label such as F1 counts that element's sites, in the structure's order.", "The formation energy is relative to fcc Pb, Mn's fitted energy and F₂'s fitted energy.", "Its gap is called direct or indirect in the zone of the magnetic cell, which is twice as large as the crystal's primitive cell and folds its bands.", "In our tests on five chlorides and bromides, the gap in r²SCAN with a U was up to 1.5 eV too narrow. We have tested no fluoride, whose gap may be several eV too narrow.", "With spin–orbit coupling a gap in r²SCAN+U is usually too narrow, so it needn't be nearer the real one than the gap without.", "r²SCAN+U can choose the wrong magnetic order, or give one to a crystal that really has none."], "caution": "Some of these results are doubtful; see the notes after them.", "values": {"formation_energy_eV_per_atom": -2.755, "energy_above_hull_meV_per_atom": 7, "band_gap_eV": 3.3, "gap_is_direct": false, "least_direct_gap_eV": 3.43, "density_g_per_cm3": 6.41, "volume_Å3_per_atom": 14.59, "magnetic_order": "antiferromagnetic", "kind_of_order_is_decided_in_this_method": true, "net_moment_μB_per_formula_unit": 0.0, "formation_energy_with_spin_orbit_eV_per_atom": -2.693, "band_gap_with_spin_orbit_eV": 3.04, "dimensions_of_bonding": 3, "is_polar": false, "nearest_neighbours_Å": {"Mn–F": 2.09, "Pb–F": 2.33}, "neighbours": {"Pb": "8 F at 2.33 to 2.88 Å", "Mn": "6 F (2 at 2.09, 2 at 2.13 and 2 at 2.18 Å) [MnF₆ octahedron, angles 80 to 100°]", "F1": "1 Mn at 2.09 Å and 2 Pb at 2.33 and 2.46 Å", "F2": "2 Mn at 2.13 and 2.18 Å (127° apart) and 2 Pb at 2.70 and 2.88 Å"}, "shortest_distances_of_other_pairs_Å": {"Pb–Pb": 3.75, "Pb–Mn": 3.86, "Mn–Mn": 3.87}, "lowest_mixture_of_other_formulas": [{"formula": "MnF2", "space_group": "P4_2/mnm", "share_of_atoms": 0.5, "formation_energy_eV_per_atom": -2.953, "structure_is_from": "the Materials Project"}, {"formula": "PbF2", "space_group": "Fm-3m", "share_of_atoms": 0.5, "formation_energy_eV_per_atom": -2.571, "structure_is_from": "the Materials Project"}], "energy_above_that_mixture_meV_per_atom": 7}, "structure": {"cell": {"a": 12.533, "b": 5.302, "c": 5.629, "beta": 110.56}, "sites": [["Pb", "4e", 0, 0.2336, 0.25], ["Mn", "4c", 0.25, 0.25, 0], ["F", "8f", 0.0962, 0.418, 0.9784], ["F", "8f", 0.1746, 0.0543, 0.6499]], "relaxed_in": "r²SCAN+U (U = 1.7 eV on Mn)", "before_relaxation": {"source": "a calculated one from the Alexandria database", "space_group": "C2/c", "cell": {"a": 12.625, "b": 5.433, "c": 5.727, "beta": 110.67}, "sites": [["Pb", "4e", 0, 0.2373, 0.25], ["Mn", "4c", 0.25, 0.25, 0], ["F", "8f", 0.0976, 0.4198, 0.9805], ["F", "8f", 0.1719, 0.0478, 0.6541]]}}, "notes_on_the_results": {"notes": ["Through its 8 F, Pb shares edges with 4 Pb and 4 Mn, and corners with 4 Mn. Through its 6 F, Mn shares edges with 4 Pb, and corners with 4 Pb and 4 Mn (Mn–F–Mn 127°).", "Another structure of this formula, one built by analogy with a form of PbNiF₄, in space group P2_1/c, lies 3 meV per atom below the crystal, which counts as a tie, and its volume is about 4% larger.", "Occupations of the d shells' natural orbitals, out of 1 for each spin, with U = 1.7 eV on Mn: Mn, majority 1.00 × 3, 0.99 × 2 and minority 0.07, 0.06, 0.02 × 3."]}, "run_times": {"relaxation_and_ground_state": ["The learned potential PET-OMat, first guess at the structure, which DFT may not use (12 atoms): 9 s on 4 vCPUs (AMD EPYC).", "r²SCAN+U single point, 11 runs (spin-polarised): from 10 s (12 atoms, 36 k-points, light settings) to 24 s (24 atoms, 24 k-points, light settings) on 4 vCPUs (Intel Xeon), summing to 2.8 min.", "r²SCAN+U single point, 6 runs (spin-polarised): from 7 s (24 atoms, 24 k-points, light settings) to 20 s (24 atoms, 120 k-points) on 16 vCPUs, summing to 66 s.", "r²SCAN+U relaxation (12 atoms, 48 k-points, spin-polarised, 6 steps): 11 s on 16 vCPUs (Intel Xeon).", "r²SCAN+U single point with band energies, 4 runs (24 atoms, spin-polarised): from 10 s (18 k-points, bands at 12 k-points) to 36 s (120 k-points, bands at 10 k-points) on 16 vCPUs, summing to 97 s.", "r²SCAN+U+SOC single point with band energies, 2 runs (24 atoms, 18 k-points): 35 s (bands at 12 k-points) and 53 s (with a search for the band edges over many further k-points) on 16 vCPUs (Intel Xeon).", "Together these used 82 vCPU-minutes."]}}